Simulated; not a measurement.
{"property": "local vibrational modes of a defect", "host": "germanium", "formula": "Ge", "defect": "As on a site of Ge paired with an interstitial H", "symbol": "As_Ge–H_i", "charge": "0", "space_group_of_the_host": "Fd-3m", "series": ["Local modes of an interstitial H paired with another defect, in germanium", "Local modes of As_Ge–H_i in germanium, by charge", "Local modes of As_Ge–H_i(0) across hosts"], "method": "Every value is calculated by DFT, and not measured, in the plane-wave PAW program VASP 6.6.1, and is in the meta-GGA r²SCAN unless it's under another method's name. The cell has 64 sites, on the measured lattice (at 298 K, doi:10.1107/S0021889875010965), with a shifted 2×2×2 k-mesh, a cutoff of 500 eV and the PAW files As_GW, Ge_d and H_GW. Each run began with a rough one in PBEsol. The form and spin that it starts from were the lowest at this charge in HSE06, in a search of many sites, shapes and spins in our DFT code, on an earlier build, in which this charge is stable for some Fermi levels. That leaves out states whose carrier spreads into the host's bands. Such a search misses a lower form in about 4% of cases. r²SCAN relaxed that start, and moved the light atom (H#1) by ±0.02 Å along three axes. The other force constants began as the perfect supercell's in r²SCAN, with guessed springs for new bonds. Those that a local mode needs were then calculated, by further moves along it, until at least 95% of it lay along calculated moves. That analysis is by our own code. To compare methods, r²SCAN, the screened hybrid HSE06 and the GGAs PBEsol and RPBE were each set to relax the defect in a cell of 64 sites with one k-point, and to move it there along the highest of those modes, up to three (only the highest of a degenerate set), allowing for a small change in their shape. All keep that one lattice. Each method's own would change its values. A stretch's anharmonic levels solve Schrödinger's equation on r²SCAN's curve along that mode alone. That leaves out its coupling to bends, rotation and the neighbours' own motion, which matters most for H between two atoms or in a strong hydrogen bond. There is no dispersion term, spin–orbit coupling, temperature or zero-point expansion of the lattice.", "lab_check": "For modes of H, r²SCAN passed a check against 43 measured lines, mostly stretches, in Si, Ge, III–V and II–VI compounds and oxides. Taking the anharmonic fundamental where one is given, it was 3.3% off on average and 12% at worst, and its changes between defects in one host were 15% off, with the right sign in all 61 that were over 3%. Ten of those stretches have only a harmonic value, which was 5% too high on average. With the same anharmonic shifts, HSE06 was about 4% off (mostly too high), PBEsol 6% (mostly too low) and RPBE 3%. Over both H and heavier atoms, 45 isotope shifts were 4.6% off. Most of the measured lines were read in abstracts, reviews and tables, and no mode in a gap of the host's bands was among them.", "known_error": "No larger cell was tried in this host. In silicon, a cell of this size with this k-mesh mostly gave wavenumbers up to 3% lower than one of 216 sites, and another structure for H beside Pt or Ag. Harder PAW files at 950 eV changed 115 defects' modes by 0.5% on average and 7% at most. Moving every atom changed three defects' by at most 0.2%. A mode near a band's edge can count as local in one cell and not in another, and one can be missed if it's weakly localised, above all in a gap, or if it lies mostly on a displaced neighbour. Under 1,000 cm⁻¹ HSE06's values, which come from its forces, are now and then rough. ", "definitions": "A local mode here lies outside the perfect crystal's phonon bands (over 1% above their top, or in a gap and 2.5% clear of them), and has at least 30% of its kinetic energy on the light atoms and their neighbours. The defect's other atoms may have modes of their own, which are given apart, and only where they were calculated and lie over 2% above the bands. The point group is that of the atoms within about 3 Å of the defect, to 0.05 Å. Modes that it makes degenerate are given as one, at their mean, since the cell's shape and its k-points can split them, and can lower the point group too. Wavenumbers are harmonic unless they're called anharmonic, and are for each element's commonest isotope. Whether a mode shows in infrared absorption or Raman scattering isn't calculated. A light atom's force constants and own wavenumbers are with every other atom held, along its three principal axes, and aren't lines of a spectrum. Its quartiles are those of the wavenumbers among which its kinetic energy along that axis is shared once all atoms move. Inside the host's bands these are rough, since they rest mostly on the perfect crystal's force constants, and are no sharp lines. A small v is a vacancy.", "notes": ["A light atom's bond is 0.7% off that of the search, whose cell had 216 sites, so this cell may be too small for it."], "structure_in_r²SCAN": {"shape": "One As lies on a 4-fold site of Ge, with 4 Ge at 2.47 to 3.01 Å. One H lies between the sites, with 1 Ge at 1.60 Å. Those two atoms are 4.60 Å apart.", "point_group": "C3v", "atoms_Å": {"H#1": "0.000 0.000 0.000", "Ge#2": "-0.921 0.921 -0.921", "As#3": "-2.657 2.657 -2.657"}, "largest_force_left_eV/Å": 0.004}, "electrons_in_r²SCAN": {"net_spin_μB": 0, "least_gap_within_one_spin_at_the_k_point_eV": 0.92, "energies_of_other_net_spins_above_it_unrelaxed_with_64_sites_and_one_k_point_eV": {"2 μB": 0.85}}, "top_of_the_host's_phonon_bands_in_r²SCAN": "297 cm⁻¹, from the force constants of a perfect cell of 216 sites.", "local_modes": [{"r²SCAN_wavenumber_cm⁻¹": 1770, "degeneracy": 1, "lies": "496% above the host's phonon bands", "motion": "It mainly stretches Ge#2–H#1.", "shares_of_its_kinetic_energy": {"H#1": 0.99}, "moves_for_a_longest_of_1": {"H#1": "0.58 -0.58 0.58"}, "changes_of_bonds_with_those_moves": {"H#1–Ge#2": 1.01}, "direction_of_H#1's_move": "0° from a ⟨111⟩ direction", "isotopes_in_r²SCAN": [{"change": "D in place of H at H#1", "wavenumber_cm⁻¹": 1258, "shift_cm⁻¹": -511.9, "ratio_of_H's_to_D's": 1.407}], "anharmonic_in_r²SCAN": {"fundamental_cm⁻¹": 1680, "change_from_the_harmonic_%": -5.1, "first_overtone_cm⁻¹": 3273, "fundamental_with_D_cm⁻¹": 1212, "ratio_of_H's_to_D's": 1.386, "change_in_Ge#2–H#1_in_Å_and_energy_in_eV": ["-0.352 1.295", "-0.176 0.237", "0.000 0.000", "0.176 0.134", "0.352 0.413", "0.528 0.730"]}, "by_method_with_64_sites_and_one_k_point_cm⁻¹": {"r²SCAN": 1761, "HSE06": 1742, "PBEsol": 1603, "RPBE": 1634}, "methods'_range_as_%_of_their_mean": 9.4}, {"r²SCAN_wavenumber_cm⁻¹": 762, "degeneracy": 2, "split_in_this_cell_into_cm⁻¹": [763, 761], "lies": "157% above the host's phonon bands", "motion": "H#1 moves across its bond to Ge#2: a bend, or wag.", "shares_of_its_kinetic_energy": {"H#1": 0.99}, "isotopes_in_r²SCAN": [{"change": "D in place of H at H#1", "wavenumber_cm⁻¹": 540, "shift_cm⁻¹": -221.3, "ratio_of_H's_to_D's": 1.41}], "by_method_with_64_sites_and_one_k_point_cm⁻¹": {"r²SCAN": 733, "HSE06": 734, "PBEsol": 661, "RPBE": 685}, "methods'_range_as_%_of_their_mean": 10.4}], "light_atoms_in_r²SCAN": [{"atom": "H#1", "neighbours_Å": {"Ge#2": 1.595}, "principal_axes": [{"axis": "-0.58 0.58 -0.58", "force_constant_eV/Å²": 11.5, "own_wavenumber_cm⁻¹": 1761, "quartiles_cm⁻¹": [1770, 1770, 1770]}, {"axis": "0.80 0.55 -0.25", "force_constant_eV/Å²": 2.15, "own_wavenumber_cm⁻¹": 761, "quartiles_cm⁻¹": [760, 760, 760]}, {"axis": "-0.17 0.61 0.78", "force_constant_eV/Å²": 2.13, "own_wavenumber_cm⁻¹": 759, "quartiles_cm⁻¹": [760, 760, 760]}], "harmonic_zero_point_energy_saved_by_D_meV": 59}], "bonds_by_method_with_64_sites_and_one_k_point_Å": {"H#1–Ge#2": {"r²SCAN": 1.598, "HSE06": 1.604, "PBEsol": 1.633, "RPBE": 1.625}}, "host_crystal": {"primitive_cell_Å": ["0.0000 2.8289 -2.8289", "-2.8285 -2.8288 0.0000", "0.0000 2.8289 2.8289"], "supercell_matrices": {"64 sites": [[2, 4, 2], [2, 0, 2], [2, 0, -2]]}}, "run_times": ["r²SCAN relaxation, force constants and local modes, in VASP, in the small cell, on a 2×2×2 k-mesh (65 atoms): 4,823 s on 32 vCPUs (AMD EPYC).", "r²SCAN relaxation and displacements, in VASP, in the small cell (65 atoms): 1,200 s on 16 vCPUs (AMD EPYC).", "HSE06 relaxation and displacements, in VASP, in the small cell (65 atoms): 2,386 s on 32 vCPUs (Intel Xeon).", "PBEsol relaxation and displacements, in VASP, in the small cell (65 atoms): 681 s on 16 vCPUs (AMD EPYC).", "RPBE relaxation and displacements, in VASP, in the small cell (65 atoms): 876 s on 16 vCPUs (AMD EPYC).", "r²SCAN single point at another spin, in VASP, in the small cell (65 atoms): 172 s on 32 vCPUs (AMD EPYC)."]}